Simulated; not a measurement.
{"what": "the Hf 4f XPS line, atom by atom", "series": ["the Hf 4f line in this stack, by the atom's bonds and depth, with typical atoms of the commonest and the most unlike bondings", "the core lines of amorphous HfO₂ between electrodes, by the electrode"], "stack": "amorphous HfO₂ between W(110) electrodes", "model": "The clean cell has 236 atoms and an area of 114 Å², with sides of 10.4 and 11.0 Å. It repeats the electrode and the oxide with no vacuum, so it's a shorted capacitor with two interfaces, whose outer planes of metal are 19.4 Å apart. The electrode is 5 atomic planes of bcc W(110). It has r²SCAN's lattice. The oxide has its exact formula, with no further oxygen for the electrode. So thin a glass lies partly in layers along the electrodes. In r²SCAN this glass's bands lie about 0.3 eV lower in its middle than near its faces, which a charged defect feels. The learned potential PET-MAD melted the oxide and cooled it over 19 ps to its bulk's density, with springs that kept the electrode whole and the layers from mixing. r²SCAN took one of 2 such stacks, in which less space charge was frozen than in the lowest, moved oxygen between its faces and its middle to let out a frozen charge, tried 56 local disturbances on it (none of the last round lowered it by over 0.06 eV), and relaxed its atoms and period. It is one model, and a real interface has many structures. A barrier comes from a straight line through the oxide's inner potentials, extended towards the metal, though in a glass they can bend. ", "method": "XPS binding energies by ΔSCF in VASP 6.6.1, with plane waves to 420 eV and PAW potentials, in the meta-GGA r²SCAN, the meta-GGA LAK and the GGA PBEsol, each self-consistent. A binding energy is the total energy with one core electron taken from one atom, less the ground state's, with the atoms held. The valence electrons relax about the hole. The hole is spherical and has no spin, and the other core electrons are frozen, so there are no multiplets, spin–orbit splittings, satellites or widths. The structures were relaxed beforehand in our DFT code's r²SCAN. The runs have the one k-point (¼, ¼, 0), 0.2 eV of Gaussian smearing and no spin. The electron goes to the Fermi level, so the cell stays neutral. The hole's periodic images are removed by this study's own model of a Gaussian charge between grounded plates, with the oxide's calculated optical permittivity. The metal's electrons screen the hole, partly on its own atom, whose gain is counted in the bands within about 1 eV of the Fermi level. Holes are made only in the metal and within about 5.5 Å of it, since in so small a cell a further one and its images can pull the oxide's conduction band down to the Fermi level. The PAW files are Hf_sv_GW, O and W_sv_GW. Where mixing didn't settle, a run went on by direct minimisation, and any error from FEXCP is that first try's.", "known_errors": "Against measurements, this study's HSE06 values (r²SCAN's at metals) were off on average by 0.32 eV (28.4%) in 55 shifts of atoms at interfaces or defects (with the right sign in 50 of the 51 of 0.3 eV or more), 0.33 eV (12.1%) in 16 shifts between layers (with the right sign in 16 of the 16 of 0.3 eV or more) and 0.42 eV (42% of a typical shift of 1 eV) in 38 lines counted from another element's or from a metal's Fermi level. Our marks are 25% with nine right signs in ten for each of the first two groups, and 0.5 eV for the third. By those, the first misses. Without GeO₂'s values, whose miss led us to change Ge's PAW file, the first group was 0.29 eV (26.6%) off, and the first misses. 49 more measured values have no calculated one. A measured peak's assignment to a bonding is itself often inferred, and some were measured on another shell, as Ga's and Ge's 3d. As a test of the frozen core, HSE06's shifts between gas molecules were set against all-electron ΔSCF in PySCF: Hf 4f was, on average over 3 shifts, 0.29 eV (21%) too large. The oxide's binding energies include this model's interface dipole, and are probably too high: against 18 measurements, such stacks' barriers for electrons in our DFT code's HSE06 were 0.8 eV off on average (25%) with oxidised interfaces and 1.3 eV (42%) with stoichiometric ones, mostly too low. In r²SCAN, in two stacks on Ru, a 4 × 4 mesh of k-points lowered the metal's line by 0.12 to 0.13 eV, which can be most of a metal atom's shift, and six of the oxide's by up to 0.06 eV (6% of a shift of 1 eV). In four stacks, twice the area moved eight of the oxide's lines by −0.07 to +0.12 eV. It raised most those whose hole draws part of an electron into the oxide, as happens where the barrier is low. ", "notes": ["No value is given where the hole and its periodic images pull an empty level of the oxide down to the Fermi level, and so draw electrons from the metal, which sudden photoemission need not do. That is so in r²SCAN, LAK and PBEsol for Hf150 and Hf107.", "A hole within 3.5 Å of the metal can take much of an electron from it. Its value is then that of this well-screened state, which lies up to about 1 eV under the poorly screened one, may hold only part of the line's intensity, and doesn't count in a mean line. That is so in PBEsol for Hf195, and in r²SCAN and PBEsol for Hf192, and in r²SCAN, LAK and PBEsol for Hf167, Hf126, Hf142 and Hf109."], "conventions": "A shift is positive where the binding energy is higher, and counts from a layer's mean line in the clean stack: Hf 4f from that of the amorphous HfO₂. A mean line is that of the layer's regular inner atoms, with their mean initial state and the mean screening of up to three of them. In the oxide they are those 3 to 5.5 Å from the metal, which screens them more than it would a thick film, and so unevenly that this zero is uncertain by a few tenths of an eV. A shift's initial-state part is that of the core's Kohn–Sham level in the ground state, and its final-state part is the rest, which comes from how the hole is screened. Each binding energy is calculated as a difference from the same line in a gas. A shift uses no measured value. Bader charges are our DFT code's, in r²SCAN, without the hole. Atoms keep their numbers in the clean stack. A depth counts from the plane that divides two layers, which an interface's own atoms can lie on either side of.", "mean_lines": [{"line": "Hf 4f", "layer": "amorphous HfO₂", "inner_atoms": 15, "of_which_a_hole_counts_in_the_mean": 1, "shift_eV": "the zero", "standard_deviation_of_their_initial_state_shifts_in_PBEsol_eV": 0.25, "part of the line that is screening by the other layers, in the continuum model, eV": -0.44}], "atoms_with_a_hole": [{"atom": "Hf192", "place": "2.6 Å into the amorphous HfO₂ from the electrode's outer plane at interface 1", "bonds_angstrom": {"O196": 2.05, "O85": 2.074, "O158": 2.075, "O135": 2.202, "O213": 2.203, "W66": 2.828}, "bader_charge": 2.38, "Hf 4f shift, eV": {"r²SCAN": -1.0}, "Hf 4f binding energy from the Fermi level, less that of gaseous HfF₄ from the vacuum, eV": {"r²SCAN": -9.48, "LAK": -9.39, "PBEsol": -9.34}, "its_gain_of_electrons_with_the_hole_in_r²SCAN": 0.44}, {"atom": "Hf167", "place": "2.7 Å into the amorphous HfO₂ from the electrode's outer plane at interface 1", "bonds_angstrom": {"O189": 1.994, "O154": 1.994, "O128": 2.088, "O232": 2.435, "W75": 2.917, "W74": 3.32, "W70": 3.694}, "bader_charge": 2.29, "Hf 4f binding energy from the Fermi level, less that of gaseous HfF₄ from the vacuum, eV": {"r²SCAN": -9.24, "LAK": -9.16, "PBEsol": -9.07}, "its_gain_of_electrons_with_the_hole_in_r²SCAN": 0.62}, {"atom": "Hf195", "place": "3.1 Å into the amorphous HfO₂ from the electrode's outer plane at interface 1", "bonds_angstrom": {"O112": 2.037, "O213": 2.045, "O170": 2.126, "O172": 2.139, "O196": 2.146, "O131": 2.251}, "bader_charge": 2.62, "Hf 4f binding energy from the Fermi level, less that of gaseous HfF₄ from the vacuum, eV": {"r²SCAN": -8.71, "LAK": -8.6, "PBEsol": -8.68}, "its_gain_of_electrons_with_the_hole_in_r²SCAN": 0.38}, {"atom": "Hf150", "place": "5.5 Å into the amorphous HfO₂ from the electrode's outer plane at interface 1", "bonds_angstrom": {"O232": 2.048, "O111": 2.087, "O211": 2.171, "O205": 2.204, "O145": 2.218, "O127": 2.241, "O128": 2.325}, "bader_charge": 2.69}, {"atom": "Hf107", "place": "5.5 Å into the amorphous HfO₂ from the electrode's outer plane at interface 1", "bonds_angstrom": {"O236": 2.061, "O112": 2.074, "O124": 2.093, "O145": 2.13, "O230": 2.183, "O131": 2.209, "O210": 2.338}, "bader_charge": 2.72}, {"atom": "Hf126", "place": "2.7 Å into the amorphous HfO₂ from the electrode's outer plane at interface 2", "bonds_angstrom": {"O93": 1.951, "O116": 2.092, "O102": 2.165, "O177": 2.21, "W10": 2.871, "W9": 3.375}, "bader_charge": 2.25, "Hf 4f binding energy from the Fermi level, less that of gaseous HfF₄ from the vacuum, eV": {"r²SCAN": -9.65, "LAK": -9.58, "PBEsol": -9.49}, "its_gain_of_electrons_with_the_hole_in_r²SCAN": 0.51}, {"atom": "Hf142", "place": "2.7 Å into the amorphous HfO₂ from the electrode's outer plane at interface 2", "bonds_angstrom": {"O185": 2.049, "O178": 2.091, "O138": 2.149, "O136": 2.154, "O91": 2.168, "W12": 3.323}, "bader_charge": 2.38, "Hf 4f binding energy from the Fermi level, less that of gaseous HfF₄ from the vacuum, eV": {"r²SCAN": -9.06, "LAK": -8.97, "PBEsol": -8.95}, "its_gain_of_electrons_with_the_hole_in_r²SCAN": 0.53}, {"atom": "Hf109", "place": "2.5 Å into the amorphous HfO₂ from the electrode's outer plane at interface 2", "bonds_angstrom": {"O129": 2.0, "O163": 2.032, "O138": 2.036, "O168": 2.044, "W12": 3.181}, "bader_charge": 2.36, "Hf 4f binding energy from the Fermi level, less that of gaseous HfF₄ from the vacuum, eV": {"r²SCAN": -9.4, "LAK": -9.33, "PBEsol": -9.26}, "its_gain_of_electrons_with_the_hole_in_r²SCAN": 0.57}], "agreement_of_the_functionals_on_those_shifts": {"margin": 0.1, "LAK against r²SCAN": {"on_each_atom's_sign": {"agree": 6, "disagree": 0}, "on_each_pair's_order": {"agree": 14, "disagree": 0, "too_close_to_tell": 1}, "mean_difference": -0.0483, "mean_absolute_difference_as_percent_of_the_mean_size": 6.2, "mean_absolute_difference_in_changes_between_atoms_as_percent_of_their_mean_size": 5.1}}, "PBEsol's initial-state shifts of all the Hf atoms, with no hole": [{"layer": "amorphous HfO₂", "bonded_to": "five O", "atoms": 1, "mean_eV": -0.23}, {"layer": "amorphous HfO₂", "bonded_to": "six O", "atoms": 20, "mean_eV": -0.1, "range_eV": [-0.66]}, {"layer": "amorphous HfO₂", "bonded_to": "seven O", "atoms": 20, "mean_eV": 0.03, "range_eV": [-0.33, 0.61]}, {"layer": "amorphous HfO₂", "bonded_to": "eight O", "atoms": 4, "mean_eV": 0.02, "range_eV": [-0.18, 0.23]}, {"layer": "amorphous HfO₂", "bonded_to": "six O and one W", "atoms": 1, "mean_eV": -0.61}, {"layer": "amorphous HfO₂", "bonded_to": "five O and one W", "atoms": 2, "mean_eV": -0.36, "range_eV": [-0.61, -0.1]}, {"layer": "amorphous HfO₂", "bonded_to": "four O and one W", "atoms": 2, "mean_eV": -0.57, "range_eV": [-0.71, -0.42]}, {"layer": "amorphous HfO₂", "bonded_to": "four O and two W", "atoms": 1, "mean_eV": -0.65}, {"layer": "amorphous HfO₂", "bonded_to": "four O and three W", "atoms": 1, "mean_eV": -0.22}], "median minutes for one hole on 32 CPUs, with each functional starting from the last one's orbitals": {"PBEsol": 13.1, "r²SCAN": 6.9, "LAK": 9.3}, "run_times": ["single points of the ground state in VASP, in PBEsol, then r²SCAN, then LAK (236 atoms): 2,436 s on 32 vCPUs (AMD EPYC).", "single points with a core hole in VASP, in PBEsol, then r²SCAN, then LAK, 8 runs (236 atoms): 1,233 to 4,059 s each on 32 vCPUs (AMD EPYC, Intel Xeon)."]}